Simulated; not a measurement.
{"material": "amorphous Si₀.₆B₀.₄O₀.₇₂N₀.₇₂ on 4H-SiC", "family": "amorphous insulators on GaN and silicon carbide", "design": {"channel": "4H-SiC", "host": "Si", "guest": "B", "share": 0.4, "nitrogen": 0.5}, "what": "one periodic stack of amorphous Si₀.₆B₀.₄O₀.₇₂N₀.₇₂ and 4H-SiC(0001), with two interfaces", "formula": "B21C120H24N43O43Si152", "method": "Quenched from the melt with the learned potential PET-MAD, and partly relaxed in r²SCAN with the channel's inner planes held. The barriers use this stack's line-up, HSE06 edges for the channel, and dielectric-dependent PBE0 edges for the vibrating glass. The channel is two mirrored halves, whose backs are capped with hydrogen and face each other across a gap.", "check_against_measurements": {"summary": "Barriers for holes were compared with 18 photoemission values from three groups, mostly of simple oxides on GaN. A change of insulator within one group's values was 0.63 eV off, against 1.03 eV for predicting no change, but among the metal oxides alone it was hardly better than predicting no change. Barriers for electrons failed the same check (1.6 eV off, no better than no change), and oxynitrides, the interface's own dipole and the other properties are unchecked.", "properties": {"barrier for holes": {"bar": "missed, with an error in a change of 0.63 eV, where 0.5 was allowed and predicting no change gives 1.03", "least_change_taken_as_resolved": "0.65 eV"}}, "failed": {"barrier for electrons": "an error in a change of 1.63 eV, against a bar of 0.50 and 1.60 for predicting no change"}}, "known_limit": "Against 12 measured cases on GaN and SiC, ten of this method's conduction edges were within about 0.8 eV, as often high as low. MgO's was about 3 eV too low, and that of an oxide of Al and Ti 1.5 eV too high. So a change in the barrier for electrons between insulators was no better than predicting none.", "caveats": ["By our own rule, a cell is partly crystallised if its cations' strongest Bragg peak is over half a perfect crystal's. Glassy ones have 0.15 to 0.4 of it, and some lie between.", "The hybrid's gaps of these glasses can miss those of real films by about 2 eV either way. Silica's is 9.9 eV against a measured 8.9 (Afanas'ev and Stesmans, 2000), and MgO's barriers on GaN are 2.3 eV for holes and 0.1 for electrons, against a measured 1.2 and 2.8 (Supardan and colleagues, 2019)."], "against_photoemission": "This very pair wasn't compared. In the check's SiO₂ on 4H-SiC, the insulator's conduction edge over the channel's valence edge is 0.13 eV above one group's measured value, and the barrier for holes is 0.88 eV above one group's measured value. Nitrogen moves the valence edge, and this design may miss by another amount.", "quench_ps": 13.8, "partly_crystallised": false, "strongest_bragg_peak_of_the_cations": 0.196, "barriers_ev": {"electrons": 2.262, "holes": 1.342}, "r2scan_gap_at_one_k_point_ev": 1.893, "largest_force_left_ev_angstrom": 0.053, "structure_from_learned_potential": {"lattice_angstrom": [[9.228, 5.328, 0.0], [-9.228, 5.328, 0.0], [0.0, 0.0, 47.908]], "sites_fractional": [["Si", 0.9991, 0.5177, 0.5745], ["Si", 0.1684, 0.8382, 0.5686], ["Si", 0.9932, 0.9983, 0.5744], ["Si", 0.1666, 0.3468, 0.5778], ["Si", 0.332, 0.6714, 0.57], ["Si", 0.3316, 0.1717, 0.5718], ["Si", 0.4933, 0.5006, 0.5704], ["Si", 0.6601, 0.8307, 0.5719], ["Si", 0.4984, 0.0028, 0.5699], ["Si", 0.6593, 0.3376, 0.5721], ["Si", 0.8249, 0.6701, 0.5715], ["Si", 0.8269, 0.167, 0.572], ["C", 0.164, 0.6703, 0.5577], ["C", 0.3319, 0.0054, 0.5581], ["C", 0.1607, 0.1716, 0.5627], ["C", 0.3268, 0.5016, 0.5588], ["C", 0.4983, 0.8362, 0.557], ["C", 0.4957, 0.3353, 0.5573], ["C", 0.6607, 0.6673, 0.5579], ["C", 0.8309, 0.0008, 0.5592], ["C", 0.6643, 0.1724, 0.5586], ["C", 0.8291, 0.5037, 0.5599], ["C", 0.9982, 0.8357, 0.5593], ["C", 0.9978, 0.3417, 0.5633], ["Si", 0.1658, 0.6664, 0.5188], ["Si", 0.3334, 0.0011, 0.5188], ["Si", 0.1651, 0.1684, 0.5209], ["Si", 0.3315, 0.4993, 0.5196], ["Si", 0.5002, 0.8335, 0.5187], ["Si", 0.4994, 0.3336, 0.5189], ["Si", 0.6654, 0.6668, 0.5191], ["Si", 0.8332, 1.0, 0.5198], ["Si", 0.6664, 0.1677, 0.5193], ["Si", 0.8326, 0.5003, 0.5199], ["Si", 0.9995, 0.834, 0.5194], ["Si", 0.0005, 0.3354, 0.5211], ["C", 0.1667, 0.5, 0.5064], ["C", 0.3333, 0.8333, 0.5064], ["C", 0.1667, 1.0, 0.5064], ["C", 0.3333, 0.3333, 0.5064], ["C", 0.5, 0.6667, 0.5064], ["C", 0.5, 0.1667, 0.5064], ["C", 0.6667, 0.5, 0.5064], ["C", 0.8333, 0.8333, 0.5064], ["C", 0.6667, 1.0, 0.5064], ["C", 0.8333, 0.3333, 0.5064], ["C", 0.0, 0.6667, 0.5064], ["C", 0.0, 0.1667, 0.5064], ["Si", 0.1667, 0.5, 0.4669], ["Si", 0.3333, 0.8333, 0.4669], ["Si", 0.1667, 1.0, 0.4669], ["Si", 0.3333, 0.3333, 0.4669], ["Si", 0.5, 0.6667, 0.4669], ["Si", 0.5, 0.1667, 0.4669], ["Si", 0.6667, 0.5, 0.4669], ["Si", 0.8333, 0.8333, 0.4669], ["Si", 0.6667, 1.0, 0.4669], ["Si", 0.8333, 0.3333, 0.4669], ["Si", 0.0, 0.6667, 0.4669], ["Si", 0.0, 0.1667, 0.4669], ["C", 0.1667, 0.6667, 0.4537], ["C", 0.3333, 0.0, 0.4537], ["C", 0.1667, 0.1667, 0.4537], ["C", 0.3333, 0.5, 0.4537], ["C", 0.5, 0.8333, 0.4537], ["C", 0.5, 0.3333, 0.4537], ["C", 0.6667, 0.6667, 0.4537], ["C", 0.8333, 0.0, 0.4537], ["C", 0.6667, 0.1667, 0.4537], ["C", 0.8333, 0.5, 0.4537], ["C", 0.0, 0.8333, 0.4537], ["C", 0.0, 0.3333, 0.4537], ["Si", 0.1667, 0.6667, 0.4143], ["Si", 0.3333, 0.0, 0.4143], ["Si", 0.1667, 0.1667, 0.4143], ["Si", 0.3333, 0.5, 0.4143], ["Si", 0.5, 0.8333, 0.4143], ["Si", 0.5, 0.3333, 0.4143], ["Si", 0.6667, 0.6667, 0.4143], ["Si", 0.8333, 0.0, 0.4143], ["Si", 0.6667, 0.1667, 0.4143], ["Si", 0.8333, 0.5, 0.4143], ["Si", 0.0, 0.8333, 0.4143], ["Si", 0.0, 0.3333, 0.4143], ["C", 1.0, 0.5, 0.4013], ["C", 0.1667, 0.8333, 0.4013], ["C", 0.0, 0.0, 0.4013], ["C", 0.1667, 0.3333, 0.4013], ["C", 0.3333, 0.6667, 0.4013], ["C", 0.3333, 0.1667, 0.4013], ["C", 0.5, 0.5, 0.4013], ["C", 0.6667, 0.8333, 0.4013], ["C", 0.5, 1.0, 0.4013], ["C", 0.6667, 0.3333, 0.4013], ["C", 0.8333, 0.6667, 0.4013], ["C", 0.8333, 0.1667, 0.4013], ["Si", 1.0, 0.5, 0.3618], ["Si", 0.1667, 0.8333, 0.3618], ["Si", 0.0, 0.0, 0.3618], ["Si", 0.1667, 0.3333, 0.3618], ["Si", 0.3333, 0.6667, 0.3618], ["Si", 0.3333, 0.1667, 0.3618], ["Si", 0.5, 0.5, 0.3618], ["Si", 0.6667, 0.8333, 0.3618], ["Si", 0.5, 1.0, 0.3618], ["Si", 0.6667, 0.3333, 0.3618], ["Si", 0.8333, 0.6667, 0.3618], ["Si", 0.8333, 0.1667, 0.3618], ["C", 0.1667, 0.6667, 0.3486], ["C", 0.3333, 0.0, 0.3486], ["C", 0.1667, 0.1667, 0.3486], ["C", 0.3333, 0.5, 0.3486], ["C", 0.5, 0.8333, 0.3486], ["C", 0.5, 0.3333, 0.3486], ["C", 0.6667, 0.6667, 0.3486], ["C", 0.8333, 0.0, 0.3486], ["C", 0.6667, 0.1667, 0.3486], ["C", 0.8333, 0.5, 0.3486], ["C", 0.0, 0.8333, 0.3486], ["C", 0.0, 0.3333, 0.3486], ["H", 0.1667, 0.6667, 0.3263], ["H", 0.3333, 0.0, 0.3263], ["H", 0.1667, 0.1667, 0.3263], ["H", 0.3333, 0.5, 0.3263], ["H", 0.5, 0.8333, 0.3263], ["H", 0.5, 0.3333, 0.3263], ["H", 0.6667, 0.6667, 0.3263], ["H", 0.8333, 0.0, 0.3263], ["H", 0.6667, 0.1667, 0.3263], ["H", 0.8333, 0.5, 0.3263], ["H", 0.0, 0.8333, 0.3263], ["H", 0.0, 0.3333, 0.3263], ["Si", 0.0039, 0.5001, 0.0012], ["Si", 0.1592, 0.8242, 0.9986], ["Si", 0.0013, 0.9987, 0.0005], ["Si", 0.1695, 0.3361, 0.0024], ["Si", 0.3373, 0.6723, 0.9995], ["Si", 0.3277, 0.1559, 0.0001], ["Si", 0.4864, 0.4896, 0.0001], ["Si", 0.666, 0.8311, 0.9997], ["Si", 0.5065, 0.0057, 0.9997], ["Si", 0.67, 0.3373, 1.0], ["Si", 0.8286, 0.6673, 0.0009], ["Si", 0.8408, 0.1719, 0.0001], ["C", 0.1688, 0.6673, 0.013], ["C", 0.3317, 0.9926, 0.0123], ["C", 0.1673, 0.1666, 0.0136], ["C", 0.3326, 0.5043, 0.0141], ["C", 0.5035, 0.8371, 0.0126], ["C", 0.4969, 0.3277, 0.0122], ["C", 0.6579, 0.6605, 0.0128], ["C", 0.8335, 0.9993, 0.012], ["C", 0.6721, 0.1712, 0.0128], ["C", 0.8359, 0.5027, 0.0129], ["C", 0.9982, 0.8316, 0.0136], ["C", 0.0023, 0.3344, 0.0148], ["Si", 0.1674, 0.6674, 0.0525], ["Si", 0.3327, 0.9981, 0.0522], ["Si", 0.1668, 0.1665, 0.0528], ["Si", 0.3334, 0.5014, 0.0531], ["Si", 0.5005, 0.834, 0.0524], ["Si", 0.4993, 0.3321, 0.0523], ["Si", 0.6645, 0.6653, 0.0525], ["Si", 0.8333, 0.9999, 0.0523], ["Si", 0.6678, 0.1676, 0.0524], ["Si", 0.8339, 0.5006, 0.0526], ["Si", 0.0001, 0.8331, 0.0527], ["Si", 0.0003, 0.3336, 0.0534], ["C", 0.1667, 0.5, 0.0656], ["C", 0.3333, 0.8333, 0.0656], ["C", 0.1667, 1.0, 0.0656], ["C", 0.3333, 0.3333, 0.0656], ["C", 0.5, 0.6667, 0.0656], ["C", 0.5, 0.1667, 0.0656], ["C", 0.6667, 0.5, 0.0656], ["C", 0.8333, 0.8333, 0.0656], ["C", 0.6667, 1.0, 0.0656], ["C", 0.8333, 0.3333, 0.0656], ["C", 0.0, 0.6667, 0.0656], ["C", 0.0, 0.1667, 0.0656], ["Si", 0.1667, 0.5, 0.1051], ["Si", 0.3333, 0.8333, 0.1051], ["Si", 0.1667, 1.0, 0.1051], ["Si", 0.3333, 0.3333, 0.1051], ["Si", 0.5, 0.6667, 0.1051], ["Si", 0.5, 0.1667, 0.1051], ["Si", 0.6667, 0.5, 0.1051], ["Si", 0.8333, 0.8333, 0.1051], ["Si", 0.6667, 1.0, 0.1051], ["Si", 0.8333, 0.3333, 0.1051], ["Si", 0.0, 0.6667, 0.1051], ["Si", 0.0, 0.1667, 0.1051], ["C", 0.1667, 0.6667, 0.1183], ["C", 0.3333, 0.0, 0.1183], ["C", 0.1667, 0.1667, 0.1183], ["C", 0.3333, 0.5, 0.1183], ["C", 0.5, 0.8333, 0.1183], ["C", 0.5, 0.3333, 0.1183], ["C", 0.6667, 0.6667, 0.1183], ["C", 0.8333, 0.0, 0.1183], ["C", 0.6667, 0.1667, 0.1183], ["C", 0.8333, 0.5, 0.1183], ["C", 0.0, 0.8333, 0.1183], ["C", 0.0, 0.3333, 0.1183], ["Si", 0.1667, 0.6667, 0.1577], ["Si", 0.3333, 0.0, 0.1577], ["Si", 0.1667, 0.1667, 0.1577], ["Si", 0.3333, 0.5, 0.1577], ["Si", 0.5, 0.8333, 0.1577], ["Si", 0.5, 0.3333, 0.1577], ["Si", 0.6667, 0.6667, 0.1577], ["Si", 0.8333, 0.0, 0.1577], ["Si", 0.6667, 0.1667, 0.1577], ["Si", 0.8333, 0.5, 0.1577], ["Si", 0.0, 0.8333, 0.1577], ["Si", 0.0, 0.3333, 0.1577], ["C", 1.0, 0.5, 0.1707], ["C", 0.1667, 0.8333, 0.1707], ["C", 0.0, 0.0, 0.1707], ["C", 0.1667, 0.3333, 0.1707], ["C", 0.3333, 0.6667, 0.1707], ["C", 0.3333, 0.1667, 0.1707], ["C", 0.5, 0.5, 0.1707], ["C", 0.6667, 0.8333, 0.1707], ["C", 0.5, 1.0, 0.1707], ["C", 0.6667, 0.3333, 0.1707], ["C", 0.8333, 0.6667, 0.1707], ["C", 0.8333, 0.1667, 0.1707], ["Si", 1.0, 0.5, 0.2102], ["Si", 0.1667, 0.8333, 0.2102], ["Si", 0.0, 0.0, 0.2102], ["Si", 0.1667, 0.3333, 0.2102], ["Si", 0.3333, 0.6667, 0.2102], ["Si", 0.3333, 0.1667, 0.2102], ["Si", 0.5, 0.5, 0.2102], ["Si", 0.6667, 0.8333, 0.2102], ["Si", 0.5, 1.0, 0.2102], ["Si", 0.6667, 0.3333, 0.2102], ["Si", 0.8333, 0.6667, 0.2102], ["Si", 0.8333, 0.1667, 0.2102], ["C", 0.1667, 0.6667, 0.2234], ["C", 0.3333, 0.0, 0.2234], ["C", 0.1667, 0.1667, 0.2234], ["C", 0.3333, 0.5, 0.2234], ["C", 0.5, 0.8333, 0.2234], ["C", 0.5, 0.3333, 0.2234], ["C", 0.6667, 0.6667, 0.2234], ["C", 0.8333, 0.0, 0.2234], ["C", 0.6667, 0.1667, 0.2234], ["C", 0.8333, 0.5, 0.2234], ["C", 0.0, 0.8333, 0.2234], ["C", 0.0, 0.3333, 0.2234], ["H", 0.1667, 0.6667, 0.2457], ["H", 0.3333, 0.0, 0.2457], ["H", 0.1667, 0.1667, 0.2457], ["H", 0.3333, 0.5, 0.2457], ["H", 0.5, 0.8333, 0.2457], ["H", 0.5, 0.3333, 0.2457], ["H", 0.6667, 0.6667, 0.2457], ["H", 0.8333, 0.0, 0.2457], ["H", 0.6667, 0.1667, 0.2457], ["H", 0.8333, 0.5, 0.2457], ["H", 0.0, 0.8333, 0.2457], ["H", 0.0, 0.3333, 0.2457], ["N", 0.8835, 0.5624, 0.928], ["N", 0.2512, 0.6148, 0.7814], ["B", 0.8631, 0.1489, 0.9389], ["N", 0.6908, 0.8735, 0.7844], ["Si", 0.7817, 0.6506, 0.9344], ["B", 0.0847, 0.1387, 0.7527], ["O", 0.778, 0.7986, 0.9245], ["O", 0.2431, 0.3402, 0.6998], ["N", 0.3158, 0.344, 0.9226], ["O", 0.2631, 0.2052, 0.8733], ["B", 0.0755, 0.3721, 0.6347], ["Si", 0.5408, 0.2775, 0.803], ["B", 0.6633, 0.4572, 0.7183], ["O", 0.3538, 0.1853, 0.6057], ["O", 0.4323, 0.4472, 0.9669], ["Si", 0.9123, 0.4224, 0.7985], ["O", 0.6382, 0.0386, 0.7254], ["Si", 0.0584, 0.6333, 0.9434], ["Si", 0.6131, 0.7069, 0.7991], ["B", 0.5128, 0.9012, 0.721], ["N", 0.9948, 0.3272, 0.809], ["Si", 0.1045, 0.3606, 0.8383], ["O", 0.6477, 0.2152, 0.9222], ["B", 0.2979, 0.8085, 0.6796], ["B", 0.2706, 0.7373, 0.7978], ["Si", 0.5982, 0.5152, 0.7667], ["N", 0.7808, 0.841, 0.7432], ["Si", 0.9424, 0.3896, 0.6819], ["N", 0.9083, 0.5036, 0.6606], ["N", 0.2129, 0.8313, 0.7887], ["N", 0.4291, 0.8854, 0.6969], ["N", 0.2083, 0.5352, 0.7352], ["Si", 0.59, 0.0415, 0.9343], ["B", 0.7307, 0.8776, 0.94], ["O", 0.8098, 0.6746, 0.9677], ["N", 0.0899, 0.3855, 0.6651], ["O", 0.4777, 0.496, 0.8767], ["N", 0.0008, 0.5855, 0.6097], ["B", 0.1152, 0.7888, 0.7629], ["N", 0.6557, 0.8384, 0.6073], ["N", 0.7064, 0.6128, 0.795], ["O", 0.3556, 0.6928, 0.9655], ["O", 0.7754, 0.7955, 0.6517], ["Si", 0.3631, 0.718, 0.9317], ["O", 0.1016, 0.0852, 0.7279], ["O", 0.2375, 0.0381, 0.8294], ["Si", 0.7823, 0.543, 0.817], ["Si", 0.5092, 0.9775, 0.6665], ["B", 0.143, 0.3005, 0.6782], ["O", 0.1914, 0.836, 0.6048], ["Si", 0.2937, 0.0065, 0.7999], ["Si", 0.2397, 0.1817, 0.906], ["O", 0.7924, 0.1341, 0.6052], ["Si", 0.7047, 0.3885, 0.9331], ["Si", 0.4862, 0.3383, 0.6185], ["B", 0.9871, 0.2777, 0.8932], ["N", 0.5017, 0.7973, 0.7406], ["Si", 0.1949, 0.1663, 0.6999], ["O", 0.2956, 0.1159, 0.9666], ["Si", 0.5358, 0.5015, 0.8454], ["O", 0.6366, 0.3471, 0.6062], ["N", 0.6254, 0.4958, 0.9232], ["N", 0.477, 0.3361, 0.774], ["O", 0.3585, 0.7597, 0.8209], ["B", 0.7339, 0.1349, 0.7088], ["O", 0.5484, 0.1434, 0.6659], ["N", 0.9613, 0.0753, 0.7718], ["O", 0.471, 0.1024, 0.8028], ["O", 0.5324, 0.0332, 0.966], ["N", 0.4596, 0.632, 0.6514], ["Si", 0.3663, 0.5455, 0.6232], ["N", 0.4725, 0.4824, 0.6058], ["O", 0.9884, 0.4707, 0.7672], ["O", 0.97, 0.4832, 0.7112], ["N", 0.1882, 0.3884, 0.6152], ["O", 0.0144, 0.99, 0.9664], ["O", 0.2632, 0.0963, 0.7757], ["O", 0.9171, 0.7261, 0.7017], ["N", 0.4592, 0.3257, 0.8311], ["O", 0.9677, 0.2439, 0.9195], ["B", 0.3184, 0.2449, 0.7714], ["N", 0.1695, 0.3502, 0.9657], ["N", 0.504, 0.6333, 0.828], ["Si", 0.068, 0.2242, 0.7938], ["O", 0.7115, 0.5555, 0.8465], ["O", 0.6677, 0.8265, 0.9655], ["N", 0.7262, 0.3686, 0.8036], ["N", 0.1991, 0.2741, 0.7664], ["N", 0.3321, 0.6764, 0.6059], ["O", 0.9511, 0.5759, 0.8159], ["N", 0.3397, 0.8665, 0.6519], ["B", 0.6271, 0.7925, 0.7547], ["Si", 0.4724, 0.4972, 0.9104], ["Si", 0.8921, 0.8186, 0.6279], ["N", 0.7383, 0.0151, 0.9304], ["O", 0.9456, 0.3596, 0.6256], ["Si", 0.6152, 0.7755, 0.6431], ["N", 0.828, 0.2231, 0.692], ["O", 0.6778, 0.3543, 0.9662], ["O", 0.9782, 0.9678, 0.6088], ["Si", 0.9886, 0.6814, 0.6745], ["N", 0.0169, 0.7803, 0.6439], ["O", 0.8146, 0.6874, 0.605], ["B", 0.1352, 0.5295, 0.7624], ["N", 0.1534, 0.238, 0.8255], ["O", 0.4563, 0.889, 0.9216], ["N", 0.1554, 0.7097, 0.6874], ["O", 0.3247, 0.1359, 0.6929], ["Si", 0.1293, 0.6187, 0.7178], ["O", 0.0908, 0.1518, 0.6732], ["N", 0.6369, 0.9499, 0.6521], ["Si", 0.3472, 0.8336, 0.6185], ["B", 0.8256, 0.9392, 0.7679], ["B", 0.3676, 0.6383, 0.8298], ["Si", 0.278, 0.2002, 0.8396], ["Si", 0.4843, 0.2415, 0.6781], ["O", 0.2459, 0.5233, 0.8408], ["O", 0.1928, 0.6546, 0.9226], ["O", 0.9868, 0.7881, 0.7593], ["Si", 0.6545, 0.9924, 0.6175], ["N", 0.1587, 0.0191, 0.9175], ["N", 0.5967, 0.3559, 0.7013], ["N", 0.7182, 0.5585, 0.7392], ["O", 0.4441, 0.6321, 0.9191], ["N", 0.0179, 0.319, 0.8683], ["B", 0.036, 0.358, 0.9622], ["N", 0.0307, 0.4924, 0.9656], ["O", 0.4688, 0.3273, 0.6517], ["Si", 0.8607, 0.7397, 0.7339], ["N", 0.1294, 0.8076, 0.9615], ["N", 0.4961, 0.9864, 0.6056], ["N", 0.5151, 0.619, 0.7664], ["B", 0.064, 0.7283, 0.6203], ["Si", 0.1498, 0.9794, 0.9509], ["B", 0.3017, 0.3776, 0.9523], ["O", 0.1604, 0.7452, 0.7407], ["Si", 0.3691, 0.637, 0.7535], ["B", 0.9377, 0.4812, 0.6323], ["N", 0.8949, 0.2162, 0.9653]]}, "structure_after_r2scan": {"lattice_angstrom": [[9.228, 5.328, 0.0], [-9.228, 5.328, 0.0], [0.0, 0.0, 47.908]], "sites_fractional": [["Si", 0.0019, 0.5133, 0.5744], ["Si", 0.1714, 0.8352, 0.5689], ["Si", 0.9972, 0.9952, 0.5746], ["Si", 0.171, 0.3433, 0.5775], ["Si", 0.3351, 0.6686, 0.5702], ["Si", 0.3351, 0.1696, 0.572], ["Si", 0.4977, 0.4983, 0.5704], ["Si", 0.664, 0.829, 0.5717], ["Si", 0.5015, 0.0006, 0.5702], ["Si", 0.6631, 0.3355, 0.5717], ["Si", 0.8292, 0.6682, 0.5714], ["Si", 0.8298, 0.1645, 0.5719], ["C", 0.1671, 0.668, 0.5578], ["C", 0.3344, 0.0031, 0.5584], ["C", 0.1641, 0.1688, 0.5626], ["C", 0.3309, 0.4998, 0.5587], ["C", 0.501, 0.8343, 0.5571], ["C", 0.4987, 0.3331, 0.5572], ["C", 0.6646, 0.6655, 0.558], ["C", 0.8349, 0.9992, 0.5592], ["C", 0.667, 0.1703, 0.5586], ["C", 0.8324, 0.5019, 0.5597], ["C", 0.0018, 0.8337, 0.5593], ["C", 0.0005, 0.3388, 0.5631], ["Si", 0.1662, 0.666, 0.5189], ["Si", 0.3337, 0.0008, 0.519], ["Si", 0.1655, 0.1676, 0.521], ["Si", 0.3322, 0.4992, 0.5196], ["Si", 0.5005, 0.8332, 0.5188], ["Si", 0.4998, 0.3332, 0.5189], ["Si", 0.666, 0.6664, 0.5191], ["Si", 0.834, 0.9996, 0.5199], ["Si", 0.6666, 0.1673, 0.5194], ["Si", 0.8331, 0.5, 0.5199], ["Si", 0.0001, 0.8336, 0.5195], ["Si", 0.0008, 0.3347, 0.521], ["C", 0.1667, 0.5, 0.5064], ["C", 0.3333, 0.8333, 0.5064], ["C", 0.1667, 1.0, 0.5064], ["C", 0.3333, 0.3333, 0.5064], ["C", 0.5, 0.6667, 0.5064], ["C", 0.5, 0.1667, 0.5064], ["C", 0.6667, 0.5, 0.5064], ["C", 0.8333, 0.8333, 0.5064], ["C", 0.6667, 1.0, 0.5064], ["C", 0.8333, 0.3333, 0.5064], ["C", 0.0, 0.6667, 0.5064], ["C", 0.0, 0.1667, 0.5064], ["Si", 0.1667, 0.5, 0.4669], ["Si", 0.3333, 0.8333, 0.4669], ["Si", 0.1667, 1.0, 0.4669], ["Si", 0.3333, 0.3333, 0.4669], ["Si", 0.5, 0.6667, 0.4669], ["Si", 0.5, 0.1667, 0.4669], ["Si", 0.6667, 0.5, 0.4669], ["Si", 0.8333, 0.8333, 0.4669], ["Si", 0.6667, 1.0, 0.4669], ["Si", 0.8333, 0.3333, 0.4669], ["Si", 0.0, 0.6667, 0.4669], ["Si", 0.0, 0.1667, 0.4669], ["C", 0.1667, 0.6667, 0.4537], ["C", 0.3333, 0.0, 0.4537], ["C", 0.1667, 0.1667, 0.4537], ["C", 0.3333, 0.5, 0.4537], ["C", 0.5, 0.8333, 0.4537], ["C", 0.5, 0.3333, 0.4537], ["C", 0.6667, 0.6667, 0.4537], ["C", 0.8333, 0.0, 0.4537], ["C", 0.6667, 0.1667, 0.4537], ["C", 0.8333, 0.5, 0.4537], ["C", 0.0, 0.8333, 0.4537], ["C", 0.0, 0.3333, 0.4537], ["Si", 0.1667, 0.6667, 0.4143], ["Si", 0.3333, 0.0, 0.4143], ["Si", 0.1667, 0.1667, 0.4143], ["Si", 0.3333, 0.5, 0.4143], ["Si", 0.5, 0.8333, 0.4143], ["Si", 0.5, 0.3333, 0.4143], ["Si", 0.6667, 0.6667, 0.4143], ["Si", 0.8333, 0.0, 0.4143], ["Si", 0.6667, 0.1667, 0.4143], ["Si", 0.8333, 0.5, 0.4143], ["Si", 0.0, 0.8333, 0.4143], ["Si", 0.0, 0.3333, 0.4143], ["C", 1.0, 0.5, 0.4013], ["C", 0.1667, 0.8333, 0.4013], ["C", 0.0, 0.0, 0.4013], ["C", 0.1667, 0.3333, 0.4013], ["C", 0.3333, 0.6667, 0.4013], ["C", 0.3333, 0.1667, 0.4013], ["C", 0.5, 0.5, 0.4013], ["C", 0.6667, 0.8333, 0.4013], ["C", 0.5, 1.0, 0.4013], ["C", 0.6667, 0.3333, 0.4013], ["C", 0.8333, 0.6667, 0.4013], ["C", 0.8333, 0.1667, 0.4013], ["Si", 1.0, 0.5, 0.3618], ["Si", 0.1667, 0.8333, 0.3618], ["Si", 0.0, 0.0, 0.3618], ["Si", 0.1667, 0.3333, 0.3618], ["Si", 0.3333, 0.6667, 0.3618], ["Si", 0.3333, 0.1667, 0.3618], ["Si", 0.5, 0.5, 0.3618], ["Si", 0.6667, 0.8333, 0.3618], ["Si", 0.5, 1.0, 0.3618], ["Si", 0.6667, 0.3333, 0.3618], ["Si", 0.8333, 0.6667, 0.3618], ["Si", 0.8333, 0.1667, 0.3618], ["C", 0.1667, 0.6667, 0.3486], ["C", 0.3333, 0.0, 0.3486], ["C", 0.1667, 0.1667, 0.3486], ["C", 0.3333, 0.5, 0.3486], ["C", 0.5, 0.8333, 0.3486], ["C", 0.5, 0.3333, 0.3486], ["C", 0.6667, 0.6667, 0.3486], ["C", 0.8333, 0.0, 0.3486], ["C", 0.6667, 0.1667, 0.3486], ["C", 0.8333, 0.5, 0.3486], ["C", 0.0, 0.8333, 0.3486], ["C", 0.0, 0.3333, 0.3486], ["H", 0.1667, 0.6667, 0.3263], ["H", 0.3333, 0.0, 0.3263], ["H", 0.1667, 0.1667, 0.3263], ["H", 0.3333, 0.5, 0.3263], ["H", 0.5, 0.8333, 0.3263], ["H", 0.5, 0.3333, 0.3263], ["H", 0.6667, 0.6667, 0.3263], ["H", 0.8333, 0.0, 0.3263], ["H", 0.6667, 0.1667, 0.3263], ["H", 0.8333, 0.5, 0.3263], ["H", 0.0, 0.8333, 0.3263], ["H", 0.0, 0.3333, 0.3263], ["Si", 0.003, 0.4983, 0.001], ["Si", 0.159, 0.8226, 0.9986], ["Si", 0.0004, 0.9966, 0.0005], ["Si", 0.1694, 0.3344, 0.0017], ["Si", 0.3371, 0.6704, 0.9991], ["Si", 0.3272, 0.1544, 0.9999], ["Si", 0.4863, 0.4879, 0.9998], ["Si", 0.6655, 0.8297, 0.9996], ["Si", 0.5058, 0.0038, 0.9995], ["Si", 0.6693, 0.3355, 0.9999], ["Si", 0.8281, 0.6657, 0.0009], ["Si", 0.8404, 0.1702, 0.0002], ["C", 0.1686, 0.6657, 0.0129], ["C", 0.3319, 0.9917, 0.0123], ["C", 0.1668, 0.1653, 0.0134], ["C", 0.3325, 0.5028, 0.0138], ["C", 0.5028, 0.8354, 0.0125], ["C", 0.4967, 0.3263, 0.0121], ["C", 0.6577, 0.6593, 0.0126], ["C", 0.833, 0.9978, 0.0121], ["C", 0.6713, 0.1695, 0.0127], ["C", 0.8352, 0.5014, 0.0129], ["C", 0.9979, 0.8301, 0.0137], ["C", 0.0023, 0.3331, 0.0148], ["Si", 0.1674, 0.6671, 0.0524], ["Si", 0.3328, 0.9978, 0.0521], ["Si", 0.1667, 0.1664, 0.0527], ["Si", 0.3333, 0.5012, 0.0528], ["Si", 0.5003, 0.8337, 0.0522], ["Si", 0.4992, 0.3317, 0.0521], ["Si", 0.6641, 0.6648, 0.0523], ["Si", 0.8331, 0.9995, 0.0522], ["Si", 0.6677, 0.1673, 0.0523], ["Si", 0.8339, 0.5004, 0.0525], ["Si", 0.9999, 0.8327, 0.0526], ["Si", 0.0005, 0.3335, 0.0533], ["C", 0.1667, 0.5, 0.0656], ["C", 0.3333, 0.8333, 0.0656], ["C", 0.1667, 1.0, 0.0656], ["C", 0.3333, 0.3333, 0.0656], ["C", 0.5, 0.6667, 0.0656], ["C", 0.5, 0.1667, 0.0656], ["C", 0.6667, 0.5, 0.0656], ["C", 0.8333, 0.8333, 0.0656], ["C", 0.6667, 1.0, 0.0656], ["C", 0.8333, 0.3333, 0.0656], ["C", 0.0, 0.6667, 0.0656], ["C", 0.0, 0.1667, 0.0656], ["Si", 0.1667, 0.5, 0.1051], ["Si", 0.3333, 0.8333, 0.1051], ["Si", 0.1667, 1.0, 0.1051], ["Si", 0.3333, 0.3333, 0.1051], ["Si", 0.5, 0.6667, 0.1051], ["Si", 0.5, 0.1667, 0.1051], ["Si", 0.6667, 0.5, 0.1051], ["Si", 0.8333, 0.8333, 0.1051], ["Si", 0.6667, 1.0, 0.1051], ["Si", 0.8333, 0.3333, 0.1051], ["Si", 0.0, 0.6667, 0.1051], ["Si", 0.0, 0.1667, 0.1051], ["C", 0.1667, 0.6667, 0.1183], ["C", 0.3333, 0.0, 0.1183], ["C", 0.1667, 0.1667, 0.1183], ["C", 0.3333, 0.5, 0.1183], ["C", 0.5, 0.8333, 0.1183], ["C", 0.5, 0.3333, 0.1183], ["C", 0.6667, 0.6667, 0.1183], ["C", 0.8333, 0.0, 0.1183], ["C", 0.6667, 0.1667, 0.1183], ["C", 0.8333, 0.5, 0.1183], ["C", 0.0, 0.8333, 0.1183], ["C", 0.0, 0.3333, 0.1183], ["Si", 0.1667, 0.6667, 0.1577], ["Si", 0.3333, 0.0, 0.1577], ["Si", 0.1667, 0.1667, 0.1577], ["Si", 0.3333, 0.5, 0.1577], ["Si", 0.5, 0.8333, 0.1577], ["Si", 0.5, 0.3333, 0.1577], ["Si", 0.6667, 0.6667, 0.1577], ["Si", 0.8333, 0.0, 0.1577], ["Si", 0.6667, 0.1667, 0.1577], ["Si", 0.8333, 0.5, 0.1577], ["Si", 0.0, 0.8333, 0.1577], ["Si", 0.0, 0.3333, 0.1577], ["C", 1.0, 0.5, 0.1707], ["C", 0.1667, 0.8333, 0.1707], ["C", 0.0, 0.0, 0.1707], ["C", 0.1667, 0.3333, 0.1707], ["C", 0.3333, 0.6667, 0.1707], ["C", 0.3333, 0.1667, 0.1707], ["C", 0.5, 0.5, 0.1707], ["C", 0.6667, 0.8333, 0.1707], ["C", 0.5, 1.0, 0.1707], ["C", 0.6667, 0.3333, 0.1707], ["C", 0.8333, 0.6667, 0.1707], ["C", 0.8333, 0.1667, 0.1707], ["Si", 1.0, 0.5, 0.2102], ["Si", 0.1667, 0.8333, 0.2102], ["Si", 0.0, 0.0, 0.2102], ["Si", 0.1667, 0.3333, 0.2102], ["Si", 0.3333, 0.6667, 0.2102], ["Si", 0.3333, 0.1667, 0.2102], ["Si", 0.5, 0.5, 0.2102], ["Si", 0.6667, 0.8333, 0.2102], ["Si", 0.5, 1.0, 0.2102], ["Si", 0.6667, 0.3333, 0.2102], ["Si", 0.8333, 0.6667, 0.2102], ["Si", 0.8333, 0.1667, 0.2102], ["C", 0.1667, 0.6667, 0.2234], ["C", 0.3333, 0.0, 0.2234], ["C", 0.1667, 0.1667, 0.2234], ["C", 0.3333, 0.5, 0.2234], ["C", 0.5, 0.8333, 0.2234], ["C", 0.5, 0.3333, 0.2234], ["C", 0.6667, 0.6667, 0.2234], ["C", 0.8333, 0.0, 0.2234], ["C", 0.6667, 0.1667, 0.2234], ["C", 0.8333, 0.5, 0.2234], ["C", 0.0, 0.8333, 0.2234], ["C", 0.0, 0.3333, 0.2234], ["H", 0.1667, 0.6667, 0.2457], ["H", 0.3333, 0.0, 0.2457], ["H", 0.1667, 0.1667, 0.2457], ["H", 0.3333, 0.5, 0.2457], ["H", 0.5, 0.8333, 0.2457], ["H", 0.5, 0.3333, 0.2457], ["H", 0.6667, 0.6667, 0.2457], ["H", 0.8333, 0.0, 0.2457], ["H", 0.6667, 0.1667, 0.2457], ["H", 0.8333, 0.5, 0.2457], ["H", 0.0, 0.8333, 0.2457], ["H", 0.0, 0.3333, 0.2457], ["N", 0.8842, 0.5607, 0.9281], ["N", 0.2744, 0.599, 0.7814], ["B", 0.861, 0.1489, 0.939], ["N", 0.7114, 0.8572, 0.7843], ["Si", 0.7822, 0.6476, 0.9345], ["B", 0.1069, 0.1232, 0.7529], ["O", 0.7786, 0.796, 0.9247], ["O", 0.2599, 0.3313, 0.6998], ["N", 0.3175, 0.3375, 0.9222], ["O", 0.2878, 0.1933, 0.8737], ["B", 0.0869, 0.3628, 0.6348], ["Si", 0.5638, 0.2606, 0.8038], ["B", 0.689, 0.446, 0.7186], ["O", 0.3601, 0.1835, 0.6058], ["O", 0.4316, 0.4424, 0.9667], ["Si", 0.9352, 0.407, 0.7994], ["O", 0.6692, 0.0146, 0.7237], ["Si", 0.0596, 0.6311, 0.9432], ["Si", 0.6353, 0.6912, 0.799], ["B", 0.5357, 0.8833, 0.7203], ["N", 0.0188, 0.3117, 0.8097], ["Si", 0.1305, 0.3449, 0.8386], ["O", 0.6448, 0.2105, 0.9222], ["B", 0.3126, 0.7974, 0.6804], ["B", 0.2953, 0.7214, 0.798], ["Si", 0.6224, 0.498, 0.7672], ["N", 0.8039, 0.8259, 0.7434], ["Si", 0.9576, 0.3779, 0.6818], ["N", 0.9231, 0.4939, 0.6613], ["N", 0.2372, 0.8152, 0.789], ["N", 0.4461, 0.8755, 0.6976], ["N", 0.2284, 0.5196, 0.7353], ["Si", 0.5893, 0.0371, 0.9342], ["B", 0.7316, 0.8757, 0.9401], ["O", 0.8105, 0.6734, 0.9677], ["N", 0.1062, 0.3759, 0.6649], ["O", 0.4906, 0.4846, 0.8764], ["N", 0.0061, 0.5756, 0.6099], ["B", 0.1394, 0.7742, 0.7633], ["N", 0.6614, 0.8355, 0.6071], ["N", 0.7286, 0.5962, 0.7956], ["O", 0.3565, 0.6889, 0.9651], ["O", 0.7848, 0.7906, 0.6515], ["Si", 0.3631, 0.7124, 0.9312], ["O", 0.121, 0.0728, 0.7275], ["O", 0.2614, 0.0219, 0.8299], ["Si", 0.8043, 0.5273, 0.8179], ["Si", 0.5204, 0.9713, 0.6671], ["B", 0.1603, 0.2919, 0.678], ["O", 0.1962, 0.8292, 0.6051], ["Si", 0.3172, 0.9902, 0.8003], ["Si", 0.2445, 0.1743, 0.9057], ["O", 0.7947, 0.1308, 0.605], ["Si", 0.7047, 0.3854, 0.9332], ["Si", 0.4942, 0.3355, 0.6185], ["B", 0.9973, 0.2726, 0.8935], ["N", 0.5231, 0.7782, 0.7399], ["Si", 0.213, 0.1579, 0.6998], ["O", 0.2936, 0.1127, 0.9665], ["Si", 0.556, 0.486, 0.8458], ["O", 0.6428, 0.3435, 0.6057], ["N", 0.6262, 0.4928, 0.9237], ["N", 0.5009, 0.319, 0.7746], ["O", 0.3831, 0.7444, 0.821], ["B", 0.7585, 0.1158, 0.7071], ["O", 0.5616, 0.1372, 0.6651], ["N", 0.9827, 0.0602, 0.772], ["O", 0.4946, 0.0856, 0.8034], ["O", 0.5305, 0.0283, 0.9658], ["N", 0.4702, 0.6282, 0.6512], ["Si", 0.3748, 0.5423, 0.6231], ["N", 0.4803, 0.479, 0.6057], ["O", 0.0102, 0.4563, 0.7681], ["O", 0.9877, 0.4653, 0.7119], ["N", 0.1975, 0.3832, 0.6147], ["O", 0.0128, 0.9874, 0.9665], ["O", 0.2877, 0.0796, 0.776], ["O", 0.937, 0.7147, 0.7025], ["N", 0.4823, 0.3094, 0.8319], ["O", 0.9588, 0.252, 0.9195], ["B", 0.3427, 0.2279, 0.7717], ["N", 0.1693, 0.3483, 0.9648], ["N", 0.5262, 0.6168, 0.8278], ["Si", 0.0916, 0.2084, 0.7941], ["O", 0.7318, 0.5392, 0.8473], ["O", 0.6657, 0.824, 0.9653], ["N", 0.7492, 0.3528, 0.8046], ["N", 0.2222, 0.256, 0.7669], ["N", 0.3373, 0.6723, 0.6062], ["O", 0.9732, 0.5599, 0.8172], ["N", 0.3503, 0.8604, 0.6529], ["B", 0.6492, 0.7745, 0.7543], ["Si", 0.4738, 0.4911, 0.9099], ["Si", 0.9038, 0.8133, 0.6284], ["N", 0.7393, 0.0132, 0.9305], ["O", 0.9568, 0.3509, 0.6262], ["Si", 0.6256, 0.7719, 0.6427], ["N", 0.8409, 0.2086, 0.6894], ["O", 0.6785, 0.3508, 0.9662], ["O", 0.9863, 0.9623, 0.609], ["Si", 0.005, 0.671, 0.675], ["N", 0.0248, 0.7692, 0.6445], ["O", 0.8246, 0.6845, 0.6051], ["B", 0.1566, 0.5138, 0.7627], ["N", 0.1774, 0.2217, 0.8257], ["O", 0.4573, 0.8838, 0.9214], ["N", 0.171, 0.6949, 0.6878], ["O", 0.3452, 0.1313, 0.693], ["Si", 0.1479, 0.6014, 0.7179], ["O", 0.1096, 0.1431, 0.6729], ["N", 0.6466, 0.9444, 0.6519], ["Si", 0.3534, 0.8295, 0.6192], ["B", 0.8469, 0.9243, 0.7681], ["B", 0.3911, 0.6224, 0.8299], ["Si", 0.3015, 0.1838, 0.84], ["Si", 0.5027, 0.2382, 0.6778], ["O", 0.2695, 0.5082, 0.8411], ["O", 0.193, 0.6509, 0.9223], ["O", 0.0117, 0.7756, 0.7599], ["Si", 0.6597, 0.9888, 0.6177], ["N", 0.1536, 0.0124, 0.9175], ["N", 0.6191, 0.348, 0.7009], ["N", 0.7455, 0.5427, 0.7403], ["O", 0.4416, 0.6248, 0.918], ["N", 0.0477, 0.3025, 0.8691], ["B", 0.0355, 0.3555, 0.9616], ["N", 0.0302, 0.4897, 0.9655], ["O", 0.4834, 0.3245, 0.6518], ["Si", 0.8841, 0.7257, 0.7349], ["N", 0.1292, 0.805, 0.9616], ["N", 0.5003, 0.9818, 0.606], ["N", 0.538, 0.6018, 0.7662], ["B", 0.0699, 0.7179, 0.6205], ["Si", 0.1472, 0.9758, 0.951], ["B", 0.3011, 0.3728, 0.9519], ["O", 0.1814, 0.7282, 0.7409], ["Si", 0.3902, 0.6194, 0.7533], ["B", 0.9478, 0.4715, 0.6328], ["N", 0.8953, 0.2133, 0.9654]]}, "definitions": "The barrier for holes is the channel's valence edge less the insulator's, and that for electrons is the insulator's conduction edge less the channel's. By our own rule, the glass's valence edge passes over one filled level for every 20 anions, which in oxides usually puts it 0.2 to 0.7 eV under the highest, and with nitrogen can put it further. Its conduction edge passes over up to as many empty levels that are spread over fewer than ten atoms.", "run_times": ["r²SCAN and HSE06 on the channel's crystal (8 atoms): 8 s on 16 vCPUs (Intel Xeon).", "melt, quench and vibrations of the glass with PET-MAD, 6 runs (134 atoms): 2,565 to 3,136 s each on 4 vCPUs (AMD EPYC).", "r²SCAN relaxation of the glass in the DFT code, 6 runs (134 atoms): 119 to 272 s each on 16 vCPUs (AMD EPYC).", "levels of the glass in the DFT code, once with HSE06 and twice with dielectric-dependent PBE0, 6 runs (134 atoms): 158 to 208 s each on 16 vCPUs (AMD EPYC).", "melt and quench of the insulator on the channel with PET-MAD, 10 runs (307 atoms): 1,135 to 2,115 s each on 16 vCPUs (AMD EPYC, Intel Xeon).", "r²SCAN relaxation of the stack in the DFT code, 10 runs (403 atoms): 185 to 526 s each on 16 vCPUs (AMD EPYC, Intel Xeon)."]}